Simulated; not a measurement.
{"formula": "Sc4AuSbO", "space_group": "Cmcm", "property": "electric field gradients and quadrupole couplings", "method": {"name": "r²SCAN", "program": "dft", "known_error": "These runs use's own PAW data, which differ from the ground state's."}, "notes": ["The gradients are for atoms at rest. Vzz is the tensor's principal value of largest size. A coupling is the size of eQVzz/h, for the isotope's tabulated quadrupole moment Q (Stone, IAEA, INDC(NDS)-0833, 2021). A site's number counts its element's sites in the structure's order.", "Spin–orbit coupling is left out, which can move the gradients at and beside Au and Sb. In our tests it moved some heavy elements' by next to nothing, and Bi's in Bi₂Se₃ by over half."], "caution": "Some of these results are doubtful; see the notes after them.", "structure": {"cell": {"a": 6.018, "b": 14.889, "c": 6.032}, "sites": [["Sc", "4c", 0, 0.0645, 0.25], ["Sc", "4c", 0, 0.4105, 0.25], ["Sc", "8d", 0.25, 0.25, 0], ["Au", "4c", 0, 0.8811, 0.25], ["Sb", "4c", 0, 0.6065, 0.25], ["O", "4c", 0, 0.2564, 0.25]], "relaxed_in": "r²SCAN", "starting_structure": "a calculated one from the Alexandria database"}, "values": {"sites": {"Sc1": {"Vzz_1e21_V_per_m2": -2.14, "asymmetry": 0.56, "isotope": "45Sc", "quadrupole_coupling_size_MHz": 11.4, "highest_NQR_line_MHz": 2.36}, "Sc2": {"Vzz_1e21_V_per_m2": 2.28, "asymmetry": 0.49, "isotope": "45Sc", "quadrupole_coupling_size_MHz": 12.1, "highest_NQR_line_MHz": 2.54}, "Sc3": {"Vzz_1e21_V_per_m2": 4.52, "asymmetry": 0.53, "isotope": "45Sc", "quadrupole_coupling_size_MHz": 24.0, "highest_NQR_line_MHz": 5.0}, "Au": {"Vzz_1e21_V_per_m2": 8.4, "asymmetry": 0.13, "Vzz_axis": "along b (towards a neighbouring Sc)", "isotope": "197Au", "quadrupole_coupling_size_MHz": 111, "highest_NQR_line_MHz": 55.7}, "Sb": {"Vzz_1e21_V_per_m2": -4.86, "asymmetry": 0.2, "isotope": "121Sb", "quadrupole_coupling_size_MHz": 63.8, "highest_NQR_line_MHz": 19.0}, "O": {"Vzz_1e21_V_per_m2": 2.63, "asymmetry": 0.03, "isotope": "17O", "quadrupole_coupling_size_MHz": 1.63, "highest_NQR_line_MHz": 0.488}}}, "ground_state": {"method": "r²SCAN", "program": "dft", "energy_above_hull_meV_per_atom": 71, "magnetic_order": "none"}, "notes_on_the_results": {"notes": ["By Löwdin's projections in the DFT code, Au's d orbitals hold 9.53 electrons, and dxy + dx²−y² − (dxz + dyz)/2 − dz² is +0.05, with z along the axis of Vzz. These counts move charge from anions to cations, so they compare only between sites with like neighbours, and to about 0.03 electron. A positive imbalance makes Vzz more positive, but uneven p orbitals, which aren't counted, often outweigh it.", "The gradient at Au is less sure than the known error says. Those of linear gold(I) were 11 to 38% too small, and those of square-planar gold(III) up to 1.9 mm/s off, most of all where the measured one is near zero.", "At Sc1, Sc2, Sc3, Sb and O, a coarser mesh of k-points may change the gradient by up to a quarter, or by 0.04 × 10²¹ V/m² where it is small."]}, "run_times": {"this_property": ["r²SCAN single point with electric field gradients (14 atoms, 864 k-points): 2.1 min on 4 vCPUs (Intel Xeon).", "r²SCAN single point with electric field gradients on a coarser k-mesh as a check (14 atoms, 320 k-points): 75 s on 4 vCPUs (Intel Xeon).", "r²SCAN single point (14 atoms, 320 k-points): 19 s on 16 vCPUs (AMD EPYC).", "Together these used 18 vCPU-minutes."]}}